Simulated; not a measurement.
{"formula": "Ag4AuTe5", "space_group": "I4/m", "property": "Mössbauer parameters", "of": {"nucleus": "197Au"}, "method": {"name": "r²SCAN+rVV10", "program": "dft", "known_error": "Those of linear gold(I) were 11 to 38% too small, and those of square-planar gold(III) up to 1.9 mm/s off, most of all where the measured one is near zero."}, "notes": ["Spin–orbit coupling is left out, which can move the gradients at and beside Au and Te. In our tests it moved some heavy elements' by next to nothing, and Bi's in Bi₂Se₃ by over half."], "values": {"sites": {"Au": {"isomer_shift_mm_per_s": null, "quadrupole_splitting_mm_per_s": 0.63, "Vzz_1e21_V_per_m2": 5.97, "asymmetry": 0, "Vzz_axis": "along c (towards a neighbouring Te)"}}}, "structure": {"cell": {"a": 9.161, "c": 5.782}, "sites": [["Ag", "8h", 0.2026, 0.3998, 0], ["Au", "2a", 0, 0, 0], ["Te", "2b", 0, 0, 0.5], ["Te", "8h", 0.0889, 0.7081, 0]], "relaxed_in": "r²SCAN+rVV10", "starting_structure": "a calculated one from the Alexandria database"}, "ground_state": {"method": "r²SCAN+rVV10", "program": "dft", "energy_above_hull_meV_per_atom": 48, "magnetic_order": "none"}, "notes_on_the_results": {"notes": ["The parameters are for atoms at rest. Velocities are for the γ ray of 77.3 keV. The splitting has the sign of eQVzz, for the ground level's tabulated quadrupole moment Q of +547 mb (Stone, IAEA, INDC(NDS)-0833, 2021).", "At Au the isomer shift comes out as +1.17 mm/s.", "By Löwdin's projections in the DFT code, Au's d orbitals hold 9.58 electrons, and dxy + dx²−y² − (dxz + dyz)/2 − dz² is −0.05, with z along the axis of Vzz. These counts move charge from anions to cations, so they compare only between sites with like neighbours, and to about 0.03 electron. A positive imbalance makes Vzz more positive, but uneven p orbitals, which aren't counted, often outweigh it.", "The isomer shift is against a source in Pt, from the density at the nucleus by a straight line that is fitted to the measured shifts of 12 sites. It misses those by nearly a fifth of their range, so the shift isn't given as a value."]}, "run_times": {"this_property": ["r²SCAN+rVV10 single point with electric field gradients (10 atoms, 2,048 k-points): 89 s on 16 vCPUs (Intel Xeon).", "r²SCAN+rVV10 single point with electric field gradients on a coarser k-mesh as a check (10 atoms, 768 k-points): 81 s on 4 vCPUs (Intel Xeon).", "r²SCAN+rVV10 single point (10 atoms, 360 k-points): 16 s on 16 vCPUs (AMD EPYC).", "Together these used 33 vCPU-minutes."]}}